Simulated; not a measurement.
{"formula": "AuGaSn2", "space_group": "R3m", "property": "Bader charges", "method": {"name": "r²SCAN, with Bader's analysis of the density", "program": "our DFT code", "known_error": "In our tests on over 100 crystals, our DFT code's and VASP's mean charges of an element differed by 0.01 e in the median, and by about 0.3 e at most, in perchlorates, where our DFT code's match a calculation with all the electrons."}, "notes": ["Sites are numbered by element in the order of the structure's list, and are given only where an element's atoms differ by 0.05 e or more.", "A Bader charge is not an oxidation state: in a salt it's usually smaller, and in an alloy it also counts how the atoms share the space.", "Our own script averages the atoms' charges, and gives any maximum of the density on a bond between two like atoms of a non-metal or metalloid to those atoms.", "Electrons between the atoms, as in an electride, count as an atom's unless the density has a maximum there.", "The values leave out spin–orbit coupling.", "The remaining notes are on the crystal's structure and ground state.", "r²SCAN puts grey tin, the reference for Sn, about 0.1 eV per atom too far below white tin, the metal (against the real difference in Mehl et al., arXiv:2010.07168). So a metal's formation energy can be about 0.1 eV too high for each Sn atom, as our fit to measured intermetallics also finds, with a wide scatter. That changes its energy above the hull only where elemental Sn is a competing phase."], "structure": {"cell": {"a": 4.305, "c": 17.878}, "sites": [["Au", "3a", 0, 0, 0], ["Ga", "3a", 0, 0, 0.1598], ["Sn", "3a", 0, 0, 0.409], ["Sn", "3a", 0, 0, 0.5863]], "relaxed_in": "r²SCAN", "starting_structure": "a calculated one from the Alexandria database"}, "values": {"mean_charges_e": {"Au": -0.84, "Ga": 0.03, "Sn": 0.4}, "charges_of_unlike_sites_e": {"Sn1": 0.37, "Sn2": 0.44}, "mean_basin_volumes_Å3": {"Au": 25.6, "Ga": 21.8, "Sn": 24.2}}, "ground_state": {"method": "r²SCAN", "program": "our DFT code", "energy_above_hull_meV_per_atom": 141, "magnetic_order": "none"}, "run_times": {"this_property": ["Our DFT code, r²SCAN single point with Bader charges (4 atoms, 2,560 k-points): 61 s on 4 vCPUs (Intel Xeon)."]}}